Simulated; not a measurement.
{"formula": "PbF2", "space_group": "Fm-3m", "property": "relaxed structure and ground state", "method": {"name": "optB86b-vdW", "program": "VASP 6.6.1", "in_general": "The crystal is relaxed with density functional theory in VASP, a plane-wave PAW code, using optB86b-vdW, a nonlocal van der Waals functional, with spin. DFT starts from a learned potential's guess (PET-MAD or PET-OMat) where that lies near the starting structure, and from the starting structure too where the guess goes far. A few collinear magnetic orders are tried wherever a moment survives, and the relaxation keeps the starting symmetry unless such an order lowers it. All this is at 0 K, for perfectly ordered crystals, without zero-point energy, spin–orbit coupling or a Hubbard U. VASP gives the energies, forces and stresses, and our own optimiser moves the atoms and the cell, with the stress corrected for the finite cutoff.", "caveats": ["Spin–orbit coupling, which is left out, may narrow this gap. In our tests on 186 insulators with lead, pooled over methods from PBE and r²SCAN to hybrids and G₀W₀, it took 0.3 eV off the gap in the median, and up to 1.4."]}, "values": {"volume_Å3_per_atom": 17.46, "density_g_per_cm3": 7.77, "formation_energy_eV_per_atom": -2.457, "band_gap_eV": 4.43, "least_direct_gap_eV": 4.58, "magnetic_order": "none"}, "structure": {"cell": {"a": 5.94}, "sites": [["Pb", "4a", 0, 0, 0], ["F", "8c", 0.25, 0.25, 0.25]], "relaxed_in": "optB86b-vdW", "starting_structure": "a measured one from the Crystallography Open Database", "before_relaxation": {"space_group": "Fm-3m", "cell": {"a": 5.94}, "sites": [["Pb", "4a", 0, 0, 0], ["F", "8c", 0.25, 0.25, 0.25]]}}, "measured": ["Measured at an unlisted temperature: a = 5.940 Å (Achary and Tyagi, Powder Diffraction, 2005; COD 9014557). The relaxed volume is the same."], "notes_on_the_results": {"notes": ["Relaxed PbF₂: space group Fm-3m, 3 atoms in the primitive cell, 17.46 Å³ per atom, 7.77 g/cm³", "Neighbours: Pb has 8 F at 2.57 Å [PbF₈ cube]. F has 4 Pb at 2.57 Å.", "Formation energy: −2.457 eV per atom, from fcc Pb (space group Fm-3m) and F₂ molecules.", "Magnetism: no moments survive from a start with parallel spins.", "Band gap (optB86b-vdW): 4.43 eV, indirect, from W to X. The least direct gap is 4.58 eV, at X. Spin–orbit coupling, which is left out, may narrow this gap. In our tests on 186 insulators with lead, pooled over methods from PBE and r²SCAN to hybrids and G₀W₀, it took 0.3 eV off the gap in the median, and up to 1.4."]}, "run_times": {"this_calculation": ["VASP, optB86b-vdW single point (3 atoms, 5×5×5 k-mesh, spin-polarised, light settings): 15 s on 16 vCPUs (AMD EPYC).", "The learned potential PET-OMat, finite-difference Hessian to precondition DFT's relaxation, 2 runs (3 atoms): 8 to 9 s each on 4 vCPUs (AMD EPYC).", "VASP, optB86b-vdW relaxation, 2 runs (3 atoms, 3 steps): 29 s (5×5×5 k-mesh) and 37 s (7×7×7 k-mesh) on 16 vCPUs.", "VASP, optB86b-vdW single point with band energies (3 atoms, 6×6×6 k-mesh, bands at 56 k-points): 23 s on 16 vCPUs (Intel Xeon).", "Together these used 29 vCPU-minutes."]}}